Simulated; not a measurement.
{"formula": "CsBr", "space_group": "Fm-3m", "property": "dielectric response", "method": {"name": "r²SCAN perturbation theory for the field, and r²SCAN+rVV10 finite displacements for the vibrations, at 0 K", "program": "dft", "known_error": "In our tests against measurements, in r²SCAN, electronic permittivities of main-group and closed-shell compounds were typically 4% too high (65 crystals), and static ones under 20 were 4% off (85, mostly measured at room temperature)."}, "notes": ["The indices and the reflectance, at normal incidence, hold well below the gap and above the vibrations, and the polarisability is by Clausius and Mossotti's relation.", "The listed frequencies are harmonic, at Γ and transverse, with each degenerate set given once. Stability away from Γ wasn't calculated.", "The remaining notes are on the crystal's structure and ground state.", "The gap of a halide in r²SCAN+rVV10 is typically 25 to 35% too narrow, by our tests."], "structure": {"cell": {"a": 7.223}, "sites": [["Cs", "4a", 0, 0, 0], ["Br", "4b", 0.5, 0.5, 0.5]], "relaxed_in": "r²SCAN+rVV10", "starting_structure": "a calculated one from the Materials Project"}, "values": {"static_permittivity": 4.85, "electronic_permittivity": 2.5, "ionic_permittivity": 2.36, "refractive_index": 1.58, "principal_refractive_indices": [1.581, 1.581, 1.581], "birefringence": 0.0, "reflectance_below_the_gap": 0.051, "electronic_polarisability_Å3_per_formula_unit": 7.49, "static_permittivity_tensor": [[4.85, 0, 0], [0, 4.85, 0], [0, 0, 4.85]], "electronic_permittivity_tensor": [[2.5, 0, 0], [0, 2.5, 0], [0, 0, 2.5]], "born_charges_e": [{"site": "Cs", "mean": 1.21}, {"site": "Br", "mean": -1.21}], "infrared_active_frequencies_cm-1": [81], "permittivity_that_each_adds": [2.36], "other_optical_frequencies_cm-1": [], "highest_polar_longitudinal_frequency_cm-1": 113}, "measured": ["Measured on CsBr (CsCl type, Pm-3m): electronic permittivity 2.8 (infrared reflectivity oscillator fit).", "Measured on CsBr (CsCl structure, Pm-3m): electronic permittivity 2.78 (290 K).", "Measured on CsBr (Pm-3m): highest zone-centre phonon 76.39 cm⁻¹ (measured phonon dispersion).", "Measured on CsBr (Pm-3m): refractive index 1.7 (single crystal, Tl-activated).", "Measured on CsBr (8-coordinated Cs): refractive index 1.698 (at 589 nm).", "Measured on CsBr (Pm-3m): refractive index 1.66 (mid-IR optics).", "Measured on CsBr (Pm-3m): static permittivity 6.67.", "Measured on CsBr (CsCl structure, Pm-3m): static permittivity 6.68 (300 K).", "Measured on CsBr (CsCl structure, Pm-3m): static permittivity 6.38 (298 K, at 1.6 kHz).", "Measured on CsBr (Pm-3m): zone-centre LO phonon 112 cm⁻¹ (infrared reflectivity oscillator fit).", "Measured on CsBr (CsCl type, Pm-3m): zone-centre LO phonon 113 cm⁻¹."], "ground_state": {"method": "r²SCAN+rVV10", "program": "dft", "energy_above_hull_meV_per_atom": 42, "magnetic_order": "none"}, "notes_on_the_results": {"notes": ["The ions' part of the static permittivity comes from the vibration at 81 cm⁻¹, whose kinetic energy is 62% Br and 38% Cs.", "The structure's symmetry forbids piezoelectricity.", "The remaining notes are on the crystal's structure and ground state.", "The crystal lies 42 meV per atom above another structure of this formula, a measured one (COD 9008788) in space group Pm-3m."]}, "run_times": {"this_property": ["r²SCAN+rVV10 finite-difference Γ-point phonons with their ground state (2 atoms, 5×5×5 k-mesh): 13 s on 4 vCPUs (Intel Xeon).", "r²SCAN DFPT permittivity and Born charges with their ground state (2 atoms, 5×5×5 k-mesh, further k-points of its own for the field's response): 14 s on 4 vCPUs (Intel Xeon).", "Together these used 1.8 vCPU-minutes."]}}